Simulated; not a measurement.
{"step": "MoI4* + H* → MoI3* + HI*", "face": "Mo₃Si(110)", "about": "Part of a network of reactions for the thermal atomic layer deposition of Mo3Si on itself. The slab was cut from the crystal at rev-vdW-DF2's lattice (a = 4.891 Å), and is 6.7 Å thick, with its lowest 44% of atoms held and Si outermost. In rev-vdW-DF2 it had the lowest surface energy of 15 endings of 5 low-index faces that aren't polar, each in its smallest cell, at chemical potentials midway between those of the film's equilibria with its two neighbouring solids. In rev-vdW-DF2's tests of this slab with Cl, CO and an adatom, a finer k-mesh than the energies' moved an energy of adsorption by up to 0.008 eV (0.5%), a wider cell (where the site was the same) by 0.005 eV (0.3%), and more held layers by 0.05 eV (3.1%), where the percentages are of those energies' mean size.", "method": "Plane-wave PAW DFT in our DFT code. rev-vdW-DF2 made the structures and vibrations, from starts that learned potentials proposed, and r²SCAN+rVV10, optB88-vdW and RPBE are single points on those structures. optB88-vdW is close kin to rev-vdW-DF2, so their agreement shows little, and RPBE has no dispersion, so it binds large fragments too weakly. A star marks what is adsorbed. Each fragment is alone in its cell on a clean face, where a film that grows is crowded and rough. Energies are electronic, with no zero-point energy unless they say so. The slab is Mo48Si24, with its lowest 32 atoms held, in a cell of 1.35 nm² by 22.5 Å, with a dipole correction. Its k-mesh is 2×2 shifted for structures and 3×3 shifted for energies, which are extrapolated from a Gaussian smearing of 0.2 eV. Each energy had a search for lower electronic states. rev-vdW-DF2's also tested for a magnet, and the other methods have spin only where it found one. Wavenumbers are with the slab held still, so by the reduced mass the stretch of a bond to one of its atoms is too low, by up to about half where that atom is much the lighter. Reactants and products are each at their lowest found, and apart, from runs that aren't among those timed here. For a metal complex that any cycle doses, a whole silane, H2, O2, O3 and N2O, that is only among the forms in which it lands from the gas. Atoms count as bonded within 1.22 times the sum of their covalent radii plus 0.1 Å, and hollows of different stacking aren't told apart.", "search": "The learned potential PET-MAD began 36 scans and 80 guesses with the bonds half made, and refined the lowest. Another learned potential climbed from 32 copies of the lowest tops. DFT tried 1 of the lowest paths, and a lower one may exist. Moves between sites and conformers are taken to be faster than the step. One calculator jumped between all these structures, which is the likely cause of any warning on its trajectory's energy.", "known_errors": ["Against 15 barriers of small molecules on Ru, Rh, Ir and NiAl, derived from measurements (three are those of functionals that match molecular beams, one of them RPBE), the mean absolute error was 0.41 eV (46% of the mean size) in rev-vdW-DF2, 0.50 (55%) in r²SCAN+rVV10, 0.35 (39%) in optB88-vdW and 0.16 (18%) in RPBE. On average rev-vdW-DF2 put the 7 from the gas 0.56 eV (77%) too low, the 5 splittings on the surface 0.29 eV (31%) too low and the 3 recombinations 0.28 eV (22%) too high. In rev-vdW-DF2, 29 differences between them of over 0.2 eV (0.87 on average) were 58% off, and 86% had the right sign. So rev-vdW-DF2 missed our pass mark (0.2 eV and 25%, with differences under 50% off and 85% right in sign). RPBE met it. Trends between faces are barely tested. No measured case had a halogen, a precursor or a large ligand, or was on Mo or a silicide.", "In all 26 whole reactions that were checked against tabulated enthalpies (of metal halides, carbonyls and RuO₄), all four methods put the way from the gaseous precursor to the film too far uphill, by a mean 1.6 to 1.9 eV a molecule (47% to 57% of the mean size). Their spread doesn't show this error, and how it's shared among the steps is unknown.", "A random 162 steps were searched again on PET-MAD alone, about three times as hard and from another seed. In rev-vdW-DF2 its top was over 0.1 eV lower (about 14% of a typical barrier) in 24, and that much higher in 11. Only 10 of the lower ones were converged saddles that lead to the products, and those were at most 0.5 eV lower.", "As a test of the program alone, VASP made r²SCAN+rVV10 single points on the same structures for 1099 steps of smaller fragments without spin. Its barriers differed from our DFT code's by a mean 0.004 eV (0.6% of their mean size), and by at most 0.03."], "outcome": "The top is a saddle that was converged on DFT's forces, with a negative curvature along its mode. DFT relaxations from its two sides gave the structures before and after it. Those could stop at 0.05 eV/Å, so either may be a shelf and no true minimum.", "top_above_the_reactants_eV": {"rev-vdW-DF2": 1.56, "r²SCAN+rVV10": 1.67, "optB88-vdW": 1.46, "RPBE": 1.23, "range": "0.44 eV, 30% of their mean size (0.21 eV without RPBE)"}, "reaction_energy_eV": {"rev-vdW-DF2": 0.1, "r²SCAN+rVV10": 0.17, "optB88-vdW": 0.14, "RPBE": 0.11, "range": "0.07 eV, 54% of their mean size (0.07 eV without RPBE)", "signs": "agree"}, "rates": {"about": "By transition-state theory, at kT/h over the highest in free energy of the top and the two sides, with no tunnelling, diffusion or count of equivalent paths. Where two fragments meet, a constant is per site, and is to be multiplied by both coverages. The adsorbate's atoms vibrate harmonically on a rigid slab, with imaginary modes and those under 50 cm⁻¹ raised to that, which understates the entropy of what is loosely bound.", "°C": [200, 300, 400], "forward": {"rev-vdW-DF2_zero_point_change_to_the_top_eV": -0.07, "rev-vdW-DF2_prefactor_over_the_top_at_300_°C_per_s": "2.3e+14", "log10_rate_constant_per_s": {"rev-vdW-DF2": [-1.6, 1.3, 3.3], "r²SCAN+rVV10": [-2.8, 0.3, 2.5], "optB88-vdW": [-0.6, 2.1, 4.0], "RPBE": [1.9, 4.2, 5.8], "range": [4.7, 3.9, 3.3], "range_without_RPBE": [2.2, 1.8, 1.5]}}, "backward": {"rev-vdW-DF2_zero_point_change_to_the_top_eV": -0.04, "rev-vdW-DF2_prefactor_over_the_top_at_300_°C_per_s": "1.9e+13", "log10_rate_constant_per_s": {"rev-vdW-DF2": [-1.9, 0.8, 2.7], "r²SCAN+rVV10": [-2.4, 0.3, 2.3], "optB88-vdW": [-0.5, 1.9, 3.6], "RPBE": [1.7, 3.7, 5.2], "range": [4.1, 3.4, 2.9], "range_without_RPBE": [1.9, 1.6, 1.3]}}}, "in_rev-vdW-DF2": {"apart": {"MoI4*": "Mo to 1 Mo and 1 Si; I to 1 Si (×2); I to 1 Mo (×2)", "H*": "H to 3 Mo", "MoI3*": "Mo to 3 Mo and 2 Si; I to 1 Mo and 1 Si; I to 1 Mo (×2)", "HI*": "I to 1 Mo"}, "along_the_path": {"before": {"eV_against_the_top_on_the_structures_mesh": -1.5, "parting_Mo1–I5_Å": 2.82, "forming_I5–H6_Å": 3.46, "bonded": "Mo to 1 Mo and 1 Si; I to 1 Si (×2); I to 1 Mo (×2); H to 1 Si"}, "top": {"eV_against_the_top_on_the_structures_mesh": 0.0, "parting_Mo1–I5_Å": 4.53, "forming_I5–H6_Å": 1.65, "bonded": "Mo to 2 Mo and 2 Si; I to 1 Si (×2); I to 1 Mo"}, "after": {"eV_against_the_top_on_the_structures_mesh": -0.08, "parting_Mo1–I5_Å": 4.69, "forming_I5–H6_Å": 1.67, "bonded": "Mo to 2 Mo and 1 Si; I to 1 Si (×2); I to 1 Mo"}}, "at_the_top": {"bonds_to_the_slab_Å": {"Mo1–Mo(s)": [2.34, 3.38], "Mo1–Si(s)": [2.52, 3.14], "I2–Si(s)": [2.84], "I3–Si(s)": [2.73], "I4–Mo(s)": [2.89]}, "own_bonds_Å": {"Mo1–I2": 2.77, "Mo1–I3": 2.88, "Mo1–I4": 2.82, "I5–H6": 1.65}, "bader_charge_e": -0.51, "bader_charges_e": {"Mo1": 0.6, "I2": -0.36, "I3": -0.35, "I4": -0.34, "I5": 0.0, "H6": -0.06}, "work_function_eV": {"clean": 4.7, "with_it": 4.88}, "d_band_centre_of_the_bonded_atoms_when_clean_eV": -0.28, "largest_move_of_a_slab_atom_Å": 0.11, "wavenumbers_cm-1": "152i 9 19 24 30 34 40 59 68 76 86 99 114 119 141 191 219 1957", "structure_Å": "Mo1 0.00 0.00 1.58; I2 2.45 -0.14 2.88; I3 -0.30 2.64 2.69; I4 -2.70 -0.17 2.35; I5 0.37 -4.20 3.24; H6 0.08 -4.37 1.62; Mo(s) -2.65 0.31 -0.50; Mo(s) 0.48 0.60 -0.63; Si(s) -1.03 -1.69 0.02; Si(s) -1.11 2.53 0.09; Si(s) 2.84 -0.29 0.07"}}, "run_times": ["a search for a fragment's poses with the learned potential PET-MAD (77 atoms): 447 s on 16 vCPUs (AMD EPYC).", "a search for a step's saddles with the learned potential PET-MAD (78 atoms): 3,096 s on 16 vCPUs (AMD EPYC).", "rev-vdW-DF2 search for a saddle and its ends in our DFT code, with the learned potential PET-MAD choosing the steps, 2 runs (78 atoms): 717 to 1,477 s each on 16 vCPUs (AMD EPYC).", "rev-vdW-DF2 relaxation of a slab in our DFT code (72 atoms): 31 s on 16 vCPUs (AMD EPYC).", "rev-vdW-DF2 single point on a slab in our DFT code, with a search for lower electronic states, 3 runs (72 to 78 atoms): 19 to 581 s each on 16 vCPUs (AMD EPYC).", "r²SCAN+rVV10 single point on a slab in our DFT code, with a search for lower electronic states, 2 runs (72 to 78 atoms): 95 to 235 s each on 16 vCPUs (AMD EPYC).", "optB88-vdW single point on a slab in our DFT code, with a search for lower electronic states, 2 runs (72 to 78 atoms): 30 to 74 s each on 16 vCPUs (AMD EPYC).", "RPBE single point on a slab in our DFT code, with a search for lower electronic states, 2 runs (72 to 78 atoms): 39 to 72 s each on 16 vCPUs (AMD EPYC).", "searches for saddles and their ends with a learned potential, and not DFT (78 atoms): 14 s on one shared H100.", "rev-vdW-DF2 force constants of an adsorbate by finite differences in our DFT code (78 atoms): 586 s on 16 vCPUs (AMD EPYC)."]}